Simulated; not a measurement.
{"formula": "MgO", "crystal": "MgO", "space_group": "Fm-3m", "property": "how much a point defect lowers the lattice thermal conductivity", "of": {"defect": "Fe between the atoms", "charge": 3, "unpaired_electrons": 5, "masses_amu": {"Fe": 55.8}, "1e20_per_cm3_as_percent_of_the_atoms": 0.092}, "series": ["Defects between the atoms in MgO, at a charge of +3, as scatterers of heat", "Fe between the atoms in MgO, at each charge, as a scatterer of heat", "Fe between the atoms in different crystals, at a charge of +3, as a scatterer of heat"], "method": {"programs": "VASP 6.6.1 for the forces, phono3py 4.13 for three-phonon scattering and the Boltzmann equation, FourPhonon 1.3 for four-phonon scattering, and our own scripts for the sum over the three lowest branches, isotope scattering (by Tamura's formula), relaxations, force constants and T-matrix", "steps": ["The defect's spin and starting structure were taken from a separate search of ours in VASP, among several structures. By that search's energies in r²SCAN, set against HSE06's band edges, this is its stable charge for Fermi levels from 0 to 1.39 eV above the valence-band top, in a gap of 6.54 eV.", "It was relaxed in r²SCAN in supercells of 64 and 216 sites, and from r²SCAN's structure in HSE06 and in PBEsol in 64, each at that method's own lattice constants, in a uniform background charge, with its spin held. Since one k-point can distort a defect in the small supercell, r²SCAN relaxed it there with 4 symmetric ones, and the force that one alone then leaves was taken out of the other two methods' relaxations. Its distances and stretching constants are given for the large supercell in r²SCAN, and for the small one in the other two. ", "In each of those, force constants were calculated for the guest and its first neighbours, and for any far-moved or spin-bearing atoms and their neighbours, by moves of ±0.02 Å, with symmetry used for equivalent atoms. HSE06 and PBEsol take the change from the small supercell to the large one from r²SCAN. Further out, to about 8 Å, the change in the force constants comes from the defect's strain and the pure crystal's third-order constants.", "Each phonon's rate of scattering is the T-matrix's, which holds to all orders for one defect in an endless crystal (after Mingo and others, 2010). It's averaged over the defect's orientations, multiplied by the concentration, and added to the phonon's other rates. A rate that is given for a frequency is a weighted mean over the phonons within about 12% of it, each scaled to it as the fourth power (or within about 20% and as the square, for the pure crystal's). So near a sharp resonance it can be far from the rate at that very frequency. Mass and bonds interfere, so their separate parts don't add up to the whole. A resonance here is a frequency at which one scattering channel's phase shift rises through an odd multiple of π/2, where that channel scatters as strongly as it can. It may be sharp or very broad, and is counted only if the shift goes on by at least 0.1π before it falls back. The shifts are found with the crystal's spectrum smoothed over about 0.2% of its highest frequency, so a resonance that needs a sharper feature of that spectrum, such as a flat band's edge, isn't counted. In 200 tests on coarser grids of frequencies and wavevectors, 96% gave the same result within 3%. In the others the lowest resonance moved by up to 60%, or was found on only one grid.", "The pure crystal was relaxed in each method, at 0 K and with no thermal expansion. HSE06's was relaxed in r²SCAN with the hybrid's change in the forces and stress added, as found in a supercell of 64 atoms.", "Its harmonic force constants come from moving each atom by ±0.02 Å, in r²SCAN in a supercell of 216 atoms. HSE06's and PBEsol's are those, plus the method's own difference from r²SCAN in 64 atoms. Each supercell has one k-point, away from Γ, and a cutoff of 420 eV. The dipoles' long-range part has VASP's Born charges in PBEsol, and the electronic permittivity in r²SCAN from our DFT code. It's multiplied by 1.01 in HSE06 and 0.92 in PBEsol, as fitted to their distant force constants.", "Its third- and fourth-order constants were fitted to the forces in small, randomly shaken supercells, in r²SCAN and in PBEsol. HSE06 has no fit of its own. It takes r²SCAN's, with the third order multiplied by 0.98, the ratio of the two methods' cubic forces in one shaken supercell.", "The conductivity is the lattice's alone, with three-phonon, four-phonon and natural isotope scattering, and is a mean over directions unless one is named. Relaxation times were summed over a mesh of 29,791 wavevectors, except in the three lowest branches, which our own script summed over 6,000 distinct ones that crowd towards Γ. There the three- and four-phonon rates are interpolated, with the three-phonon ones near Γ calculated on meshes two and four times as fine. For longer waves than were calculated, both are taken to fall as the square of the frequency. What the full solution of the Boltzmann equation adds to the relaxation times' result was taken from a mesh of 9,261 wavevectors, and the tunnelling between branches was added."], "known_error": "This method missed our pass mark against measurements at 300 K. For 11 impurities that give few free carriers, r²SCAN's added thermal resistivity is typically off by a factor of 1.6, either way, where the mark was 1.5. The worst three are off by 2.5 to 3, and the conductivity itself typically by 22%. Of 21 pairs of their samples that differ clearly, 15 are in the right order. A twelfth impurity gave no result. No oxide or interstitial is in that check. It's much worse for dopants that give free carriers. For five in Si, 3C-SiC and GaN, the measured added resistivity is typically four times r²SCAN's, and can be far more, probably because the carriers' own scattering is left out. So these values aren't those of a crystal with that many free carriers. The change in the force constants is cut off beyond the nearest atoms, in every method alike. Against r²SCAN's own forces for a frozen sound wave, on ten dopants, that put the bonds' part of the scattering off by about 10% in the middle of the acoustic band, and by a typical factor of 1.5 (2.7 at worst) at the lowest frequencies tested, either way. Against published calculations of 12 defects, r²SCAN's added resistivity is within 40% for nine. For three shallow dopants it's about two to four times smaller than theirs, which we haven't explained."}, "results": {"r²SCAN": {"mean_conductivity_at_300_K_without_free_carriers_W_per_m_K": {"pure": 50.4, "1e17 per cm³": 50.3, "1e18 per cm³": 49.6, "1e19 per cm³": 44.6, "1e20 per cm³": 25.7, "1e21 per cm³": 7.13}, "defects_per_cm3_that_lower_it_by": {"a tenth": 8.5e+18, "half": 1e+20}, "with_1e20_defects_per_cm3": {"fall_at_300_K_percent": 49, "added_thermal_resistivity_at_300_K_m_K_per_kW": 19, "conductivity_at_300_K_with_part_of_the_scattering_W_per_m_K": {"the change of the bonds alone, as if the guest had no mass": 26.2}, "other_conductivities_W_per_m_K": {"at 200 K": {"pure": 81.8, "with_defects": 30.7}, "at 400 K": {"pure": 36.0, "with_defects": 21.6}, "at 600 K": {"pure": 22.3, "with_defects": 15.8}, "with boundaries that limit free paths to 20 nm, at 300 K": {"pure": 19.7, "with_defects": 13.3}, "with boundaries that limit free paths to 100 nm, at 300 K": {"pure": 32.9, "with_defects": 18.6}, "with boundaries that limit free paths to 1000 nm, at 300 K": {"pure": 44.2, "with_defects": 22.4}}, "below_which_half_of_the_heat_is_carried_by_relaxation_times_at_300_K": {"frequency_THz": {"pure": 6.9}, "free_path_nm": {"pure": 33}}, "mean_scattering_rates_of_phonons_at_300_K_per_ns": {"2 THz": {"by_the_defects": 370, "by_their_bonds_alone": 370, "in_the_pure_crystal": 55}, "3 THz": {"by_the_defects": 1100, "by_their_bonds_alone": 660, "in_the_pure_crystal": 140}, "4 THz": {"by_the_defects": 390, "by_their_bonds_alone": 590, "in_the_pure_crystal": 300}, "6 THz": {"by_the_defects": 330, "by_their_bonds_alone": 330, "in_the_pure_crystal": 330}, "8 THz": {"by_the_defects": 250, "by_their_bonds_alone": 250, "in_the_pure_crystal": 370}, "12 THz": {"by_the_defects": 340, "by_their_bonds_alone": 340, "in_the_pure_crystal": 540}}}, "lowest_resonance": {"frequency_THz": 2.9}, "the_guest's_neighbours": [{"to": "4 O", "distance_Å": 1.82, "stretching_constant_eV_per_Å2": 18.0}, {"to": "4 Mg", "distance_Å": 2.33, "stretching_constant_eV_per_Å2": 8.7}], "principal_stiffnesses_against_moving_that_atom_alone_eV_per_Å2": {"Fe": [32.6, 32.6, 32.6]}}, "HSE06": {"mean_conductivity_at_300_K_without_free_carriers_W_per_m_K": {"pure": 51.2, "1e17 per cm³": 51.1, "1e18 per cm³": 50.4, "1e19 per cm³": 44.8, "1e20 per cm³": 25.1, "1e21 per cm³": 6.78}, "defects_per_cm3_that_lower_it_by": {"a tenth": 7.5e+18, "half": 9.5e+19}, "with_1e20_defects_per_cm3": {"fall_at_300_K_percent": 51, "added_thermal_resistivity_at_300_K_m_K_per_kW": 20, "conductivity_at_300_K_with_part_of_the_scattering_W_per_m_K": {"the change of the bonds alone, as if the guest had no mass": 25.6}, "other_conductivities_W_per_m_K": {"at 200 K": {"pure": 83.3, "with_defects": 29.5}, "at 400 K": {"pure": 36.7, "with_defects": 21.2}, "at 600 K": {"pure": 22.6, "with_defects": 15.6}, "with boundaries that limit free paths to 20 nm, at 300 K": {"pure": 19.8, "with_defects": 13.1}, "with boundaries that limit free paths to 100 nm, at 300 K": {"pure": 33.2, "with_defects": 18.2}, "with boundaries that limit free paths to 1000 nm, at 300 K": {"pure": 44.8, "with_defects": 21.8}}, "below_which_half_of_the_heat_is_carried_by_relaxation_times_at_300_K": {"frequency_THz": {"pure": 6.8}, "free_path_nm": {"pure": 34}}, "mean_scattering_rates_of_phonons_at_300_K_per_ns": {"2 THz": {"by_the_defects": 510, "by_their_bonds_alone": 510, "in_the_pure_crystal": 53}, "3 THz": {"by_the_defects": 1100, "by_their_bonds_alone": 650, "in_the_pure_crystal": 130}, "4 THz": {"by_the_defects": 380, "by_their_bonds_alone": 650, "in_the_pure_crystal": 290}, "6 THz": {"by_the_defects": 310, "by_their_bonds_alone": 300, "in_the_pure_crystal": 330}, "8 THz": {"by_the_defects": 280, "by_their_bonds_alone": 280, "in_the_pure_crystal": 370}, "12 THz": {"by_the_defects": 360, "by_their_bonds_alone": 350, "in_the_pure_crystal": 540}}}, "lowest_resonance": {"frequency_THz": 2.9}, "the_guest's_neighbours": [{"to": "4 O", "distance_Å": 1.81, "stretching_constant_eV_per_Å2": 18.5}, {"to": "4 Mg", "distance_Å": 2.32, "stretching_constant_eV_per_Å2": 9.4}], "principal_stiffnesses_against_moving_that_atom_alone_eV_per_Å2": {"Fe": [33.7, 33.7, 33.7]}}, "PBEsol": {"mean_conductivity_at_300_K_without_free_carriers_W_per_m_K": {"pure": 50.5, "1e17 per cm³": 50.5, "1e18 per cm³": 49.8, "1e19 per cm³": 44.6, "1e20 per cm³": 25.1, "1e21 per cm³": 6.79}, "defects_per_cm3_that_lower_it_by": {"a tenth": 8.2e+18, "half": 9.8e+19}, "with_1e20_defects_per_cm3": {"fall_at_300_K_percent": 50, "added_thermal_resistivity_at_300_K_m_K_per_kW": 20, "conductivity_at_300_K_with_part_of_the_scattering_W_per_m_K": {"the change of the bonds alone, as if the guest had no mass": 25.6}, "other_conductivities_W_per_m_K": {"at 200 K": {"pure": 81.1, "with_defects": 29.5}, "at 400 K": {"pure": 36.2, "with_defects": 21.2}, "at 600 K": {"pure": 22.3, "with_defects": 15.6}, "with boundaries that limit free paths to 20 nm, at 300 K": {"pure": 20.0, "with_defects": 13.2}, "with boundaries that limit free paths to 100 nm, at 300 K": {"pure": 33.5, "with_defects": 18.3}, "with boundaries that limit free paths to 1000 nm, at 300 K": {"pure": 44.8, "with_defects": 22.0}}, "below_which_half_of_the_heat_is_carried_by_relaxation_times_at_300_K": {"frequency_THz": {"pure": 6.9}, "free_path_nm": {"pure": 30}}, "mean_scattering_rates_of_phonons_at_300_K_per_ns": {"2 THz": {"by_the_defects": 360, "by_their_bonds_alone": 360, "in_the_pure_crystal": 55}, "3 THz": {"by_the_defects": 960, "by_their_bonds_alone": 610, "in_the_pure_crystal": 150}, "4 THz": {"by_the_defects": 360, "by_their_bonds_alone": 610, "in_the_pure_crystal": 290}, "6 THz": {"by_the_defects": 280, "by_their_bonds_alone": 280, "in_the_pure_crystal": 310}, "8 THz": {"by_the_defects": 270, "by_their_bonds_alone": 260, "in_the_pure_crystal": 350}, "12 THz": {"by_the_defects": 360, "by_their_bonds_alone": 360, "in_the_pure_crystal": 550}}}, "lowest_resonance": {"frequency_THz": 2.8}, "the_guest's_neighbours": [{"to": "4 O", "distance_Å": 1.82, "stretching_constant_eV_per_Å2": 16.6}, {"to": "4 Mg", "distance_Å": 2.3, "stretching_constant_eV_per_Å2": 9.1}], "principal_stiffnesses_against_moving_that_atom_alone_eV_per_Å2": {"Fe": [29.8, 29.8, 29.8]}}}, "agreement": "At 300 K, 1e20 of these defects per cm³ lower the mean conductivity by 49% in r²SCAN, 51% in HSE06 and 50% in PBEsol. So the methods agree closely on the added resistivity, whose largest value is 1.07 times the smallest. The lowest resonance is at 2.9 THz in r²SCAN, 2.9 THz in HSE06 and 2.8 THz in PBEsol.", "structure": {"host": {"cell_in_Å": {"r²SCAN": {"a": 4.193}, "HSE06": {"a": 4.197}, "PBEsol": {"a": 4.208}}, "sites_in_r²SCAN": [["Mg", "4a", 0.0, 0.0, 0.0], ["O", "4b", 0.5, 0.5, 0.5]], "starting_structure": "a measured one from the Crystallography Open Database"}, "the_guest's_place_in_r²SCAN_as_fractions_of_the_cell": [0.25, 0.75, 0.75], "nearby_atoms_in_r²SCAN_in_Å_from_the_guest_with_x_along_a_and_y_in_the_plane_of_a_and_b": [["Fe", 0.0, 0.0, 0.0], ["O", 1.05, 1.05, 1.05], ["O", -1.05, -1.05, 1.05], ["O", -1.05, 1.05, -1.05], ["O", 1.05, -1.05, -1.05], ["Mg", -1.35, 1.35, 1.35], ["Mg", 1.34, -1.35, 1.35], ["Mg", -1.35, -1.35, -1.35], ["Mg", 1.35, 1.35, -1.35]]}, "notes": {"on all the methods": ["These values are for this defect alone, spread at random, with no clusters or precipitates. The higher concentrations may be far more than the crystal can dissolve.", "A charged defect comes with free carriers or with other defects that balance its charge, and their own scattering is left out, as is any heat that carriers conduct. For a shallow dopant, the free carriers can scatter more than the dopant does.", "The charge's pull on the ions is included only within the supercell. In 16 tests in r²SCAN, carrying it on to 11 Å by Coulomb's law typically raised the added resistivity by about 10% (from −4 to +21%), so it's probably a little low here, unless other charges screen that pull. The rates at the lowest frequencies typically rose by half, and at most nearly threefold, while some others fell. In 56 more tests it moved the lowest resonance by over 10% in about a tenth, and at most by a factor of two.", "Scattering by the defect's spin, or by its hopping between equivalent distortions, is left out.", "Spin–orbit coupling is left out.", "In r²SCAN, the added resistivity at 1e20 per cm³ changes by under 0.1% without the finest mesh of wavevectors, by relaxation times.", "The pure crystal's own force constants and scattering rates were calculated once beforehand, in 138 core-hours, which the runs below leave out.", "VASP prints its BRMIX warning once in a charged cell's first, rough run, since that starts from neutral atoms' density. That one is harmless."]}, "run_times": ["r²SCAN relaxation in VASP, 3 runs (65 to 217 atoms): 817 to 1,657 s each on 32 vCPUs (AMD EPYC).", "r²SCAN relaxation in VASP (65 atoms): 139 s on 16 vCPUs (Intel Xeon).", "r²SCAN force constants in VASP (65 atoms): 1,417 s on 16 vCPUs (AMD EPYC).", "the change in the force constants, and the supercell's stability, 4 runs: 2 s each on 4 vCPUs (AMD EPYC).", "r²SCAN force constants in VASP, 4 runs (217 atoms): 3,288 to 4,719 s each on 32 vCPUs (AMD EPYC, Intel Xeon).", "the T-matrix, and the Boltzmann equation in phono3py, 3 runs: 374 to 517 s each on 16 vCPUs (AMD EPYC).", "the scattering's phase shifts, for any resonances, 3 runs: 63 to 98 s each on 16 vCPUs (AMD EPYC).", "HSE06 relaxation in VASP (65 atoms): 490 s on 16 vCPUs (AMD EPYC).", "HSE06 single point, with the orbitals' phases, in VASP (65 atoms): 188 s on 16 vCPUs (Intel Xeon).", "HSE06 force constants in VASP, 2 runs (65 atoms): 1,069 to 1,859 s each on 16 vCPUs (AMD EPYC, Intel Xeon).", "PBEsol relaxation in VASP (65 atoms): 204 s on 16 vCPUs (AMD EPYC).", "PBEsol force constants in VASP (65 atoms): 797 s on 16 vCPUs (Intel Xeon)."]}